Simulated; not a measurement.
{"formula": "Hg2ReO5(OH)", "space_group": "Cm", "property": "electric field gradients and quadrupole couplings", "method": {"name": "r²SCAN+rVV10", "program": "dft", "known_error": "These runs use's own PAW data, which differ from the ground state's."}, "notes": ["The gradients are for atoms at rest. Vzz is the tensor's principal value of largest size. A coupling is the size of eQVzz/h, for the isotope's tabulated quadrupole moment Q (Stone, IAEA, INDC(NDS)-0833, 2021). A site's number counts its element's sites in the structure's order.", "Spin–orbit coupling is left out, which can move the gradients at and beside Hg and Re. In our tests it moved some heavy elements' by next to nothing, and Bi's in Bi₂Se₃ by over half.", "We haven't compared a gradient at Hg with measurement, so the known error doesn't cover it.", "Our tests had no ²H. Where water or a CH₃, NH₃ or NH₄ group turns, a measured coupling is an average, and can be far smaller.", "The remaining notes are on the crystal's structure and ground state.", "The gap in r²SCAN+rVV10 is typically 20 to 30% too narrow, by our tests."], "caution": "Some of these results are doubtful; see the notes after them.", "values": {"sites": {"Hg": {"Vzz_1e21_V_per_m2": -54.9, "asymmetry": 0.18, "Vzz_axis": "towards a neighbouring O", "isotope": "201Hg", "quadrupole_coupling_size_MHz": 514, "highest_NQR_line_MHz": 258}, "Re": {"Vzz_1e21_V_per_m2": 23.1, "asymmetry": 0.23, "isotope": "187Re", "quadrupole_coupling_size_MHz": 1085, "highest_NQR_line_MHz": 322}, "O1": {"Vzz_1e21_V_per_m2": 2.02, "asymmetry": 0.21, "isotope": "17O", "quadrupole_coupling_size_MHz": 1.25, "highest_NQR_line_MHz": 0.371}, "O2": {"Vzz_1e21_V_per_m2": -10.7, "asymmetry": 0.03, "isotope": "17O", "quadrupole_coupling_size_MHz": 6.64, "highest_NQR_line_MHz": 1.99}, "O3": {"Vzz_1e21_V_per_m2": 2.12, "asymmetry": 0.85, "isotope": "17O", "quadrupole_coupling_size_MHz": 1.31, "highest_NQR_line_MHz": 0.355}, "O4": {"Vzz_1e21_V_per_m2": -11.5, "asymmetry": 0.44, "isotope": "17O", "quadrupole_coupling_size_MHz": 7.13, "highest_NQR_line_MHz": 2.06}, "O5": {"Vzz_1e21_V_per_m2": -2.38, "asymmetry": 0.92, "isotope": "17O", "quadrupole_coupling_size_MHz": 1.48, "highest_NQR_line_MHz": 0.395}, "H": {"Vzz_1e21_V_per_m2": 2.31, "asymmetry": 0.14, "isotope": "2H", "quadrupole_coupling_size_MHz": 0.159, "highest_NQR_line_MHz": 0.125}}}, "structure": {"cell": {"a": 8.85, "b": 6.754, "c": 6.546, "beta": 128.2}, "sites": [["Hg", "4b", 0, 0.2476, 0], ["Re", "2a", 0.0641, 0, 0.5476], ["O", "2a", 0.1818, 0, 0.8857], ["O", "2a", 0.5488, 0, 0.8696], ["O", "2a", 0.8225, 0, 0.4024], ["O", "2a", 0.918, 0, 0.0848], ["O", "4b", 0.146, 0.2186, 0.5068], ["H", "2a", 0.6888, 0, 0.9454]], "relaxed_in": "r²SCAN+rVV10", "starting_structure": "a calculated one from the Alexandria database"}, "ground_state": {"method": "r²SCAN+rVV10", "program": "dft", "energy_above_hull_meV_per_atom": 49, "magnetic_order": "none"}, "notes_on_the_results": {"notes": ["Where the asymmetry is near 1, Vzz's sign and axis say little."]}, "run_times": {"this_property": ["r²SCAN+rVV10 single point with electric field gradients (10 atoms, 252 k-points): 48 s on 4 vCPUs (Intel Xeon)."]}}